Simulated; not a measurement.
{"step": "cyclo[CH2CH2CH2CH2CH2CH2]* → cyclo[CH2CH2CH2CH2CH2CH]* + H*", "face": "Mo(110)", "about": "Part of a network of reactions for the thermal atomic layer deposition of Mo on itself. The slab was cut from the crystal at rev-vdW-DF2's lattice (a = 3.149 Å), and is 6.7 Å thick, with its lowest 50% of atoms held. In rev-vdW-DF2's tests of this slab with Cl, CO and an adatom, a finer k-mesh than the energies' moved an energy of adsorption by up to 0.03 eV (1.5%), a wider cell (where the site was the same) by 0.02 eV (0.8%), and more held layers by 0.02 eV (0.9%), where the percentages are of those energies' mean size. ", "method": "Plane-wave PAW DFT in our DFT code. rev-vdW-DF2 made the structures and vibrations, from starts that learned potentials proposed, and r²SCAN+rVV10, optB88-vdW and RPBE are single points on those structures. optB88-vdW is close kin to rev-vdW-DF2, so their agreement shows little, and RPBE has no dispersion, so it binds large fragments too weakly. A star marks what is adsorbed. Each fragment is alone in its cell on a clean face, where a film that grows is crowded and rough. Energies are electronic, with no zero-point energy unless they say so. The slab is Mo64, with its lowest 32 atoms held, in a cell of 1.12 nm² by 25 Å, with a dipole correction. Its k-mesh is 2×2 shifted for structures and 3×3 for energies, which are extrapolated from a Gaussian smearing of 0.2 eV. Each energy had a search for lower electronic states. rev-vdW-DF2's also tested for a magnet, and the other methods have spin only where it found one. Wavenumbers are with the slab held still, so by the reduced mass the stretch of a bond to one of its atoms is too low, by up to about half where that atom is much the lighter. Reactants and products are each at their lowest found, and apart, from runs that aren't among those timed here. Free molecules and solids were relaxed in rev-vdW-DF2 too, in cells and meshes of their own, and each method has one cutoff for them and the slab. Atoms count as bonded within 1.22 times the sum of their covalent radii plus 0.1 Å, and hollows of different stacking aren't told apart.", "search": "The learned potential PET-MAD began 18 scans and 40 guesses with the bonds half made, and refined the lowest, which it also tried at 24 other places. Another learned potential climbed from 32 copies of the lowest tops. DFT tried 3 of the lowest paths, and a lower one may exist. Moves between sites and conformers are taken to be faster than the step. One calculator jumped between all these structures, which is the likely cause of any warning on its trajectory's energy.", "known_errors": ["Against 15 barriers of small molecules on Ru, Rh, Ir and NiAl, derived from measurements (three are those of functionals that match molecular beams, one of them RPBE), the mean absolute error was 0.41 eV (46% of the mean size) in rev-vdW-DF2, 0.50 (55%) in r²SCAN+rVV10, 0.35 (39%) in optB88-vdW and 0.16 (18%) in RPBE. On average rev-vdW-DF2 put the 7 from the gas 0.56 eV (77%) too low, the 5 splittings on the surface 0.29 eV (31%) too low and the 3 recombinations 0.28 eV (22%) too high. In rev-vdW-DF2, 29 differences between them of over 0.2 eV (0.87 on average) were 58% off, and 86% had the right sign. So rev-vdW-DF2 missed our pass mark (0.2 eV and 25%, with differences under 50% off and 85% right in sign). RPBE met it. Trends between faces are barely tested. No measured case had a halogen, a precursor or a large ligand, or was on Mo or a silicide.", "A random 162 steps were searched again on PET-MAD alone, about three times as hard and from another seed. In rev-vdW-DF2 its top was over 0.1 eV lower (about 14% of a typical barrier) in 24, and that much higher in 11. Only 10 of the lower ones were converged saddles that lead to the products, and those were at most 0.5 eV lower.", "As a test of the program alone, VASP made r²SCAN+rVV10 single points on the same structures for 1099 steps of smaller fragments without spin. Its barriers differed from our DFT code's by a mean 0.004 eV (0.6% of their mean size), and by at most 0.03."], "outcome": "The top is a saddle that was converged on DFT's forces, with a negative curvature along its mode. DFT relaxations from its two sides gave the structures before and after it. Those could stop at 0.05 eV/Å, so either may be a shelf and no true minimum.", "top_above_the_reactants_eV": {"rev-vdW-DF2": 0.68, "r²SCAN+rVV10": 0.7, "optB88-vdW": 0.78, "RPBE": 0.97, "range": "0.29 eV, 37% of their mean size (0.10 eV without RPBE)"}, "top_above_the_free_molecule_eV": {"rev-vdW-DF2": 0.05, "r²SCAN+rVV10": -0.05, "optB88-vdW": 0.06, "RPBE": 1.32, "range": "1.37 eV, 370% of their mean size (0.11 eV without RPBE)", "signs": "differ"}, "reaction_energy_eV": {"rev-vdW-DF2": -0.35, "r²SCAN+rVV10": -0.45, "optB88-vdW": -0.24, "RPBE": -0.13, "range": "0.32 eV, 109% of their mean size (0.21 eV without RPBE)", "signs": "agree"}, "rates": {"about": "By transition-state theory, at kT/h over the highest in free energy of the top and the two sides, with no tunnelling, diffusion or count of equivalent paths. Where two fragments meet, a constant is per site, and is to be multiplied by both coverages. The adsorbate's atoms vibrate harmonically on a rigid slab, with imaginary modes and those under 50 cm⁻¹ raised to that, which understates the entropy of what is loosely bound.", "°C": [200, 300, 400], "forward": {"rev-vdW-DF2_zero_point_change_to_the_top_eV": -0.17, "rev-vdW-DF2_prefactor_over_the_top_at_300_°C_per_s": "1.3e+12", "log10_rate_constant_per_s": {"rev-vdW-DF2": [6.6, 7.6, 8.4], "r²SCAN+rVV10": [6.5, 7.5, 8.2], "optB88-vdW": [5.6, 6.8, 7.6], "RPBE": [3.6, 5.1, 6.2], "range": [3.0, 2.5, 2.2], "range_without_RPBE": [1.0, 0.8, 0.8]}}, "backward": {"rev-vdW-DF2_zero_point_change_to_the_top_eV": -0.05, "rev-vdW-DF2_prefactor_over_the_top_at_300_°C_per_s": "1.3e+13", "log10_rate_constant_per_s": {"rev-vdW-DF2": [2.6, 4.5, 5.8], "r²SCAN+rVV10": [1.4, 3.5, 5.0], "optB88-vdW": [2.7, 4.6, 5.9], "RPBE": [1.9, 3.9, 5.3], "range": [1.3, 1.1, 0.9], "range_without_RPBE": [1.3, 1.1, 0.9]}}, "from_the_gas": {"about": "Of an ideal gas that is trapped at every collision, and then either leaves or takes this step, on 15 sites a nm².", "collisions_per_site_and_s_at_10_Pa": [8800.0, 8000.0, 7400.0], "log10_chance_per_collision": {"rev-vdW-DF2": [-1.9, -2.0, -2.0], "r²SCAN+rVV10": [-0.9, -1.2, -1.3], "optB88-vdW": [-2.0, -2.1, -2.1], "RPBE": [-15.4, -13.1, -11.5], "range": [14.5, 11.9, 10.2], "range_without_RPBE": [1.1, 0.9, 0.8]}}}, "in_rev-vdW-DF2": {"apart": {"cyclo[CH2CH2CH2CH2CH2CH2]*": "no bond to the slab", "cyclo[CH2CH2CH2CH2CH2CH]*": "C to 2 Mo; H to 1 Mo (×2)", "H*": "H to 3 Mo"}, "along_the_path": {"before": {"eV_against_the_top_on_the_structures_mesh": -0.66, "parting_C4–H5_Å": 1.13, "bonded": "no bond to the slab"}, "top": {"eV_against_the_top_on_the_structures_mesh": 0.0, "parting_C4–H5_Å": 1.61, "bonded": "C to 1 Mo; H to 2 Mo"}, "after": {"eV_against_the_top_on_the_structures_mesh": -1.01, "parting_C4–H5_Å": 2.94, "bonded": "H to 1 Mo (×2); C to 2 Mo; H to 3 Mo"}}, "at_the_top": {"bonds_to_the_slab_Å": {"C4–Mo(s)": [2.39], "H5–Mo(s)": [1.83, 2.12]}, "own_bonds_Å": {"C1–C4": 1.52, "C4–C7": 1.52, "C7–C10": 1.53, "C10–C13": 1.53, "C1–C16": 1.53, "C13–C16": 1.53}, "bader_charge_e": -0.41, "bader_charges_e": {"C1": 0.04, "C4": -0.2, "C7": 0.04, "C10": 0.03, "C13": 0.05, "C16": 0.04}, "work_function_eV": {"clean": 4.84, "with_it": 4.08}, "d_band_centre_of_the_bonded_atoms_when_clean_eV": -0.21, "largest_move_of_a_slab_atom_Å": 0.13, "wavenumbers_cm-1": "966i 33 45 81 113 145 177 275 284 391 435 449 552 670 747 778 800 837 851 874 884 998 1012 1017 1053 1074 1075 1097 1193 1217 1232 1242 1284 1289 1297 1325 1329 1383 1391 1403 1406 1430 1616 2684 2727 2787 2818 2866 2875 2902 2914 2963 2965 2969", "structure_Å": "C1 0.00 0.00 3.13; H2 0.52 0.10 4.10; H3 0.65 -0.68 2.52; C4 -0.10 1.38 2.50; H5 -1.14 0.99 1.33; H6 0.91 1.83 2.38; C7 -1.00 2.31 3.30; H8 -1.09 3.29 2.81; H9 -0.54 2.49 4.29; C10 -2.39 1.69 3.50; H11 -2.92 1.63 2.52; H12 -3.02 2.36 4.12; C13 -2.32 0.29 4.12; H14 -3.32 -0.16 4.16; H15 -1.96 0.38 5.16; C16 -1.37 -0.64 3.35; H17 -1.27 -1.61 3.86; H18 -1.84 -0.89 2.37; Mo(s) 0.09 1.57 0.12; Mo(s) -2.67 1.60 0.00"}}, "notes": ["In RPBE the reactant lies above the free molecule at this structure, so that method's rates here mean little.", "No barrier was sought between the gas and its adsorbed state."], "run_times": ["a search for a fragment's poses with the learned potential PET-MAD (82 atoms): 467 s on 16 vCPUs (AMD EPYC).", "a search for a step's saddles with the learned potential PET-MAD (82 atoms): 419 s on 16 vCPUs (AMD EPYC).", "rev-vdW-DF2 search for a saddle and its ends in our DFT code, with the learned potential PET-MAD choosing the steps (82 atoms): 644 s on 16 vCPUs (AMD EPYC).", "rev-vdW-DF2 relaxation of a slab in our DFT code (64 atoms): 29 s on 16 vCPUs (AMD EPYC).", "rev-vdW-DF2 single point on a slab in our DFT code, with a search for lower electronic states, 3 runs (64 to 82 atoms): 20 to 428 s each on 16 vCPUs (AMD EPYC).", "r²SCAN+rVV10 single point on a slab in our DFT code, with a search for lower electronic states, 2 runs (64 to 82 atoms): 139 to 166 s each on 16 vCPUs (AMD EPYC).", "optB88-vdW single point on a slab in our DFT code, with a search for lower electronic states, 2 runs (64 to 82 atoms): 41 to 52 s each on 16 vCPUs (AMD EPYC).", "RPBE single point on a slab in our DFT code, with a search for lower electronic states, 2 runs (64 to 82 atoms): 38 to 45 s each on 16 vCPUs (AMD EPYC).", "searches for saddles and their ends with a learned potential, and not DFT (82 atoms): 17 s on one shared H100.", "rev-vdW-DF2 force constants of an adsorbate by finite differences in our DFT code, 3 runs (82 atoms): 490 to 626 s each on 16 vCPUs (AMD EPYC)."]}